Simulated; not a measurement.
{"formula": "TiW2Mn", "space_group": "F-43m", "property": "plasma frequency and Fermi velocity", "method": {"name": "r²SCAN", "program": "The DFT code and BoltzTraP2 26.3.1", "known_error": "In our tests on 28 metals, its plasma frequencies missed the measured ones by 13% in the median and were mostly too high, most of all in the magnets Fe and FeSn, at 1.7 and 2.6 times the measured."}, "notes": ["BoltzTraP2 interpolated the bands from 168 irreducible k-points. The sums over the Fermi surface are at 300 K, without spin–orbit coupling, averaged over magnetic domains. The plasma frequency is Drude's, unscreened. All electrons are taken to have one mean free path λ, which isn't calculated. Correlations that make electrons heavier are left out.", "These are the figures of the magnetic order that is given, and can change much with that order.", "The remaining notes are on the crystal's structure and ground state.", "r²SCAN can give a metal moments that are too large, or that the real one lacks, and can choose the wrong order."], "structure": {"cell": {"a": 6.208}, "sites": [["Ti", "4a", 0, 0, 0], ["W", "4b", 0.5, 0.5, 0.5], ["W", "4c", 0.25, 0.25, 0.25], ["Mn", "4d", 0.75, 0.75, 0.75]], "relaxed_in": "r²SCAN", "starting_structure": "a calculated one from the Open Quantum Materials Database"}, "values": {"plasma_frequency_eV": 4.3, "rms_fermi_velocity_1e5_m_per_s": 4.46, "resistivity_times_mean_free_path_1e-16_ohm_m2": 12.5}, "ground_state": {"method": "r²SCAN", "program": "dft", "energy_above_hull_meV_per_atom": 101, "magnetic_order": "antiferromagnetic"}, "notes_on_the_results": {"notes": ["On their own k-mesh, these sums have 0.53 states per eV and atom at the Fermi level."]}, "run_times": {"this_property": ["r²SCAN single point with band energies, 3 runs (8 atoms, 720 k-points, spin-polarised): from 25 s (bands at 75 k-points) to 44 s (bands at 320 k-points) on 16 vCPUs (Intel Xeon), summing to 1.8 min.", "BoltzTraP2, band interpolation and Boltzmann transport, 2 runs (8 atoms, 14 bands): 6 s (75 irreducible k-points) and 6 s (168 irreducible k-points) on 4 vCPUs (Intel Xeon).", "Together these used 30 vCPU-minutes."]}}